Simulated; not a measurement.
{"formula": "Ca3Ag2Zn4", "space_group": "C2/m", "property": "Bader charges", "method": {"name": "r²SCAN, with Bader's analysis of the density", "program": "our DFT code", "known_error": "In our tests on over 100 crystals, our DFT code's and VASP's mean charges of an element differed by 0.01 e in the median, and by about 0.3 e at most, in perchlorates, where our DFT code's match a calculation with all the electrons."}, "notes": ["Sites are numbered by element in the order of the structure's list, and are given only where an element's atoms differ by 0.05 e or more.", "A Bader charge is not an oxidation state: in a salt it's usually smaller, and in an alloy it also counts how the atoms share the space.", "Our own script averages the atoms' charges, and gives any maximum of the density on a bond between two like atoms of a non-metal or metalloid to those atoms.", "Electrons between the atoms, as in an electride, count as an atom's unless the density has a maximum there."], "structure": {"cell": {"a": 10.864, "b": 4.525, "c": 8.644, "beta": 109.66}, "sites": [["Ca", "2a", 0, 0, 0], ["Ca", "4i", 0.3301, 0, 0.3345], ["Ag", "4i", 0.3921, 0, 0.7266], ["Zn", "4i", 0.0492, 0, 0.3875], ["Zn", "4i", 0.2744, 0, 0.9491]], "relaxed_in": "r²SCAN", "starting_structure": "a calculated one from the Alexandria database"}, "values": {"mean_charges_e": {"Ca": 1.39, "Ag": -0.99, "Zn": -0.55}, "charges_of_unlike_sites_e": {"Zn1": -0.51, "Zn2": -0.59}, "mean_basin_volumes_Å3": {"Ca": 14.7, "Ag": 29.6, "Zn": 24.2}}, "ground_state": {"method": "r²SCAN", "program": "our DFT code", "energy_above_hull_meV_per_atom": 29, "magnetic_order": "none"}, "run_times": {"this_property": ["Our DFT code, r²SCAN single point with Bader charges (9 atoms, 480 k-points): 11 s on 16 vCPUs (AMD EPYC)."]}}